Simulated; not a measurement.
{"formula": "LaMg", "space_group": "Pm-3m", "property": "pair of antisites", "of": {"defect": "La and Mg on each other's sites", "charge": 0}, "method": {"name": "r²SCAN supercell, relaxed in a fixed cell", "program": "dft", "known_error": "It wasn't checked against measurement; in our tests larger cells changed it by up to 0.52 eV, and may change it by more where the two atoms aren't neighbours or leave their sites."}, "notes": ["Two nearby atoms of unlike elements, from among La and Mg, were exchanged in a supercell of 54 atoms that repeats every 11.9 Å, and all atoms were relaxed in the fixed cell."], "values": {"energy_to_exchange_two_nearby_atoms_eV": 1.08}, "structure": {"cell": {"a": 3.98}, "sites": [["La", "1a", 0, 0, 0], ["Mg", "1b", 0.5, 0.5, 0.5]], "relaxed_in": "r²SCAN", "starting_structure": "a measured one from the Crystallography Open Database"}, "ground_state": {"method": "r²SCAN", "program": "dft", "energy_above_hull_meV_per_atom": 0, "magnetic_order": "none"}, "notes_on_the_results": {"notes": ["The pair is La–Mg (3.45 Å), whose exchange takes 1.08 eV.", "The mean distance to the atoms that were nearest to each site goes from 3.45 to 3.32 Å with Mg on La's site (7 Mg and 1 La, which end at 3.10 to 3.45 Å) and from 3.45 to 3.57 Å with La on Mg's site (1 Mg and 7 La, which end at 3.38 to 3.91 Å). Those atoms are each site's nearest before the swap, and needn't be so afterwards.", "The final run's finer k-points raised the swap's energy by 0.11 eV, which is included. One Mg lies 6.9 Å away, about as far as the supercell reaches, yet its bond to one Mg, which is 5.6 Å from the defect, goes from 3.98 to 4.14 Å. So the distortion may be that of the defect and its copies together, and a lone one's may differ. A learned potential (PET-OMat) gave DFT its first guess. It also pushed the atoms around this pair to look for other minima, and the lowest that it reached in that way led DFT to the same energy as another starting structure."]}, "run_times": {"this_property": ["The learned potential PET-OMat, relaxations of a supercell with an antisite pair (54 atoms, 1 defect position): 40 s on 16 vCPUs (AMD EPYC).", "r²SCAN relaxation in a fixed cell, 3 runs (54 atoms, 3×3×3 k-mesh): from 64 s (4 steps) to 2.8 min (7 steps) on 16 vCPUs (AMD EPYC), summing to 5.1 min.", "r²SCAN single point, 2 runs (2 atoms): 5 s (9×9×9 k-mesh) and 7 s (15×15×15 k-mesh) on 4 vCPUs (AMD EPYC).", "r²SCAN single point (54 atoms, 5×5×5 k-mesh): 1.9 min on 16 vCPUs (AMD EPYC).", "Together these used 2.1 vCPU-hours.", "Its runs, timed or not, include those on the perfect crystal."]}}